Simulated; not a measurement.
{"formula": "SnS", "space_group": "P-1", "property": "phonon spectrum", "method": {"name": "harmonic phonons by finite displacements in r²SCAN+rVV10", "program": "The DFT code for the forces and phonopy 4.13 for the interpolation, with our own scripts for the force constants and sums", "known_error": "In our tests of r²SCAN on insulators without moments, the highest optical frequency at Γ, without any longitudinal shift, was typically 1.3% from the measured one (91 crystals) and the entropy at 298 K 1.2% (62), with nine in ten within about 6 and 4%, but one soft polar mode was 30% too low."}, "notes": ["The force constants are from frozen waves at 8 distinct wavevectors, on a superlattice that is at least 11 Å across. One further wave was calculated apart, and the interpolation doesn't use it.", "The LO–TO splitting is from Born charges and ε∞ found by perturbation theory with r²SCAN.", "The optical frequencies at Γ are without the shift of the longitudinal modes.", "The sums over the modes are given whether or not the crystal survives to each temperature, and leave out anharmonicity and thermal expansion.", "An instability between the calculated wavevectors could be missed, as could a weak one to a uniform strain.", "The Debye temperature is that of a Debye spectrum with the same mean frequency, and can lie far from the usual one, which rests on the sound waves.", "Wavevectors q are in the reciprocal axes of the conventional cell.", "The values leave out spin–orbit coupling."], "caution": "Some of these results are doubtful; see the notes after them.", "structure": {"cell": {"a": 5.819, "b": 5.918, "c": 6.058, "alpha": 77.24, "beta": 77.13, "gamma": 89.79}, "sites": [["Sn", "2i", 0.2207, 0.4695, 0.2477], ["Sn", "2i", 0.2765, 0.0718, 0.7425], ["S", "2i", 0.2009, 0.9203, 0.1925], ["S", "2i", 0.3005, 0.5074, 0.804]], "relaxed_in": "r²SCAN+rVV10", "starting_structure": "a calculated one from the Alexandria database"}, "values": {"has_imaginary_modes": false, "highest_frequency_cm-1": 294, "optical_frequencies_at_gamma_cm-1": [45, 55, 58, 64, 70, 75, 84, 91, 101, 102, 145, 149, 164, 172, 192, 211, 221, 222, 237, 239, 255], "highest_longitudinal_frequency_at_gamma_cm-1": 292, "frequencies_at_zone_boundary_cm-1": {"q = (0, 0, 1/2)": [29, 36, 45, 57, 59, 64, 70, 71, 76, 87, 88, 100, 114, 152, 159, 165, 172, 200, 213, 219, 239, 243, 257, 293], "q = (1/2, 0, 0)": [39, 42, 52, 53, 69, 69, 78, 79, 91, 98, 107, 108, 154, 157, 196, 203, 217, 218, 220, 225, 239, 249, 254, 255], "q = (0, 1/2, 1/2)": [40, 46, 50, 51, 58, 58, 72, 74, 89, 94, 104, 111, 122, 134, 187, 190, 207, 213, 228, 230, 249, 250, 273, 278], "q = (0, 1/2, 0)": [41, 43, 47, 52, 57, 60, 75, 79, 83, 88, 99, 106, 115, 126, 183, 192, 212, 213, 225, 226, 240, 248, 271, 273], "q = (1/2, 0, 1/2)": [47, 49, 54, 57, 63, 63, 75, 78, 92, 98, 112, 113, 161, 162, 194, 202, 214, 220, 224, 225, 243, 247, 274, 275], "q = (1/2, 1/2, 1/2)": [49, 52, 56, 56, 61, 66, 72, 75, 108, 115, 124, 128, 204, 204, 208, 212, 213, 219, 225, 226, 252, 264, 273, 279], "q = (1/2, 1/2, 0)": [52, 55, 55, 58, 69, 70, 75, 84, 102, 108, 119, 121, 204, 206, 208, 211, 215, 220, 222, 222, 251, 258, 269, 278]}, "dispersion_cm-1": {"(ζ, 0, 0)": {"ζ = 0": [0, 0, 0, 45, 55, 60, 64, 70, 75, 91, 93, 101, 144, 149, 163, 172, 192, 210, 212, 222, 237, 239, 255, 257], "ζ = 1/8*": [5, 12, 24, 53, 56, 62, 64, 71, 78, 90, 95, 101, 149, 155, 163, 177, 196, 212, 213, 221, 237, 239, 254, 258], "ζ = 1/4*": [22, 24, 47, 53, 60, 66, 69, 75, 85, 95, 97, 103, 152, 158, 180, 188, 205, 215, 216, 220, 238, 240, 252, 260], "ζ = 3/8*": [34, 36, 52, 56, 63, 69, 74, 79, 90, 97, 102, 107, 154, 157, 193, 199, 214, 218, 219, 222, 238, 245, 251, 260], "ζ = 1/2": [39, 42, 52, 53, 69, 69, 78, 79, 91, 98, 107, 108, 154, 157, 196, 203, 217, 218, 220, 225, 239, 249, 254, 255]}, "(0, ζ, 0)": {"ζ = 0": [0, 0, 0, 45, 55, 59, 64, 72, 75, 85, 91, 101, 105, 148, 149, 172, 192, 196, 221, 222, 236, 239, 255, 273], "ζ = 1/8*": [12, 12, 20, 46, 54, 59, 66, 73, 75, 86, 91, 102, 106, 144, 159, 175, 192, 202, 220, 223, 236, 241, 255, 274], "ζ = 1/4*": [23, 27, 41, 48, 54, 60, 66, 76, 80, 87, 93, 104, 109, 137, 176, 183, 192, 213, 220, 225, 236, 243, 259, 275], "ζ = 3/8*": [34, 39, 47, 53, 57, 61, 67, 80, 83, 88, 97, 106, 113, 129, 181, 192, 202, 216, 224, 226, 239, 245, 265, 276], "ζ = 1/2": [41, 43, 47, 52, 57, 60, 75, 79, 83, 88, 99, 106, 115, 126, 183, 192, 212, 213, 225, 226, 240, 248, 271, 273]}, "(0, 0, ζ)": {"ζ = 0": [0, 0, 0, 45, 55, 58, 64, 71, 75, 84, 91, 101, 102, 145, 149, 164, 172, 192, 212, 222, 235, 239, 255, 292], "ζ = 1/8*": [12, 13, 21, 45, 54, 62, 64, 72, 74, 84, 91, 100, 104, 147, 149, 165, 172, 194, 214, 221, 235, 239, 254, 292], "ζ = 1/4*": [21, 24, 39, 45, 55, 65, 67, 71, 74, 84, 91, 100, 108, 150, 152, 168, 170, 198, 216, 221, 236, 239, 254, 293], "ζ = 3/8*": [27, 32, 45, 52, 58, 64, 70, 71, 75, 85, 90, 100, 112, 152, 157, 167, 171, 200, 214, 220, 239, 241, 256, 293], "ζ = 1/2": [29, 36, 45, 57, 59, 64, 70, 71, 76, 87, 88, 100, 114, 152, 159, 165, 172, 200, 213, 219, 239, 243, 257, 293]}}, "density_of_states": {"bin_width_cm-1": 20, "percent_of_modes": [0, 4, 15, 14, 8, 9, 2, 3, 4, 7, 11, 9, 9, 5, 1]}, "mean_frequency_cm-1": 144, "mean_frequency_by_element_cm-1": {"Sn": 89, "S": 198}, "debye_temperature_of_the_mean_frequency_K": 276, "widest_gap_cm-1": 0, "zero_point_energy_meV_per_atom": 26.7, "vibrational_free_energy_meV_per_atom": {"50 K": 25, "100 K": 19, "200 K": -5, "298 K": -41, "600 K": -194, "1000 K": -456}, "vibrational_entropy_J_per_K_mol_atoms": {"50 K": 6.8, "100 K": 16.3, "200 K": 30.2, "298 K": 39.5, "600 K": 56.4, "1000 K": 69.1}, "isochoric_heat_capacity_J_per_K_mol_atoms": {"50 K": 10.0, "100 K": 17.3, "200 K": 22.4, "298 K": 23.7, "600 K": 24.6, "1000 K": 24.8}, "isochoric_specific_heat_at_298_K_J_per_g_K": 0.314, "mean_on_site_force_constant_N_per_m": {"Sn": 77, "S": 81}, "rms_displacement_along_one_axis_at_298_K_Å": null, "rms_displacement_along_one_axis_at_0_K_Å": null, "rms_displacement_by_axis_at_298_K_Å": null}, "measured": ["Measured on SnS (orthorhombic, Pnma): Debye temperature 270 K (80 K).", "Measured on SnS (Pnma): Debye temperature 190 K (effective lattice temperature seen by Sn, high-temperature region, 119Sn Mössbauer recoil-free fraction).", "Measured on SnS (phase not stated): Debye temperature 270 K (80 K).", "Measured on SnS (Pnma): heat capacity 49.3 J/(mol K) (298 K).", "Measured on SnS (Pnma): heat capacity 49.25 J/(mol K) (298 K).", "Measured on SnS (B29, Pnma): standard entropy 77 J/(mol K) (298.15 K)."], "ground_state": {"method": "r²SCAN+rVV10", "program": "dft", "energy_above_hull_meV_per_atom": 17, "magnetic_order": "none"}, "notes_on_the_results": {"notes": ["No mode is imaginary at the wavevectors that were calculated. Between them the interpolation dips to 12i cm⁻¹ in a few modes, which is probably its own error. Calculated directly at q = (1/8, −1/8, 1/8), where it gave 12i, the lowest mode is 23 cm⁻¹. At its other dips, calculated directly, the lowest mode is 18 cm⁻¹ at q = (1/8, 1/8, 1/8).", "The zone's boundary is listed only where a wave doubles the cell. The softest mode there has 90% of its kinetic energy on Sn and 10% on S. Sn moves furthest.", "The spectrum has no gap wider than 6 cm⁻¹.", "The displacements are unsettled and may be far off, and the sums at 50 to 200 K are less sure than the rest, since they rest on the longest waves, which the interpolation makes too soft.", "The dispersion's lines are in the reciprocal axes of the conventional cell, and run from Γ up to the wave that doubles the primitive cell. A point with * is interpolated, which is least sure for the lowest branches, and can make a real mode imaginary. At ζ = 0 the longitudinal modes have their shift for that direction. Here the interpolation may well make the lowest modes too soft.", "The remaining notes are on the crystal's structure and ground state.", "The crystal lies 17 meV per atom above another structure of this formula, a measured one (COD 8104281) in space group Pnma.", "At its size, the gap in r²SCAN+rVV10 is typically 20 to 40% too narrow, by our tests, and can be under half the real one."]}, "run_times": {"this_property": ["r²SCAN+rVV10 single point, 135 runs: from 5 s (8 atoms, 144 k-points) to 3.2 min (64 atoms, 25 k-points) on 16 vCPUs, summing to 60 min.", "r²SCAN DFPT permittivity and Born charges with their ground state (8 atoms, 120 k-points, 432-point k-mesh for the density and further k-points of its own for the field's response): 2.3 min on 16 vCPUs (Intel Xeon).", "phonopy, phonon spectrum and thermal properties from given force constants (8 atoms): 2 s on 4 vCPUs (Intel Xeon).", "phonopy, phonon density of states from given force constants (8 atoms): 2 s on 4 vCPUs (Intel Xeon).", "phonopy, phonon dispersion from given force constants (8 atoms): 2 s on 4 vCPUs (Intel Xeon).", "Together these used 16 vCPU-hours."]}}